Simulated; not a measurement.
{"formula": "Cu2WSe4", "space_group": "P-42m", "property": "electronic permittivity and Born charges", "method": {"name": "HSE06 perturbation theory, with the ions held, on the structure from r²SCAN+rVV10", "program": "dft", "known_error": "In our tests of HSE06 on 19 crystals without moments, the electronic permittivity was typically 2% from the measured one, and at worst 35% too low."}, "notes": ["The indices and the reflectance, at normal incidence, hold well below the gap and above the vibrations, and the polarisability is by Clausius and Mossotti's relation. A single permittivity is a mean over directions, and the single index and the reflectance follow from the mean electronic permittivity. The principal indices are listed lowest first, and the birefringence is their spread.", "Tensors have x along a and y in the plane of a and b, and a Born tensor is that of the atom at its site's listed position, with a row for each direction of the field.", "The structure's stability wasn't tested in HSE06.", "The values leave out spin–orbit coupling.", "The remaining notes are on the crystal's structure and ground state.", "r²SCAN+rVV10 puts Cu's and Ag's filled d levels too high, so such a compound's gap is typically 0.6 to 1.1 eV too narrow, and can close."], "caution": "Some of these results are doubtful; see the notes after them.", "structure": {"cell": {"a": 5.511, "c": 5.514}, "sites": [["Cu", "2e", 0.5, 0, 0], ["W", "1a", 0, 0, 0], ["Se", "4n", 0.2433, 0.2433, 0.2559]], "relaxed_in": "r²SCAN+rVV10", "starting_structure": "a calculated one from the Alexandria database"}, "values": {"electronic_permittivity": 6.12, "refractive_index": 2.47, "principal_refractive_indices": [2.245, 2.581, 2.581], "birefringence": 0.336, "reflectance_below_the_gap": 0.18, "electronic_polarisability_Å3_per_formula_unit": 25.2, "electronic_permittivity_tensor": [[6.66, 0, 0], [0, 6.66, 0], [0, 0, 5.04]], "born_charges_e": [{"site": "Cu", "mean": 0.08, "tensor": [[-0.2, 0, 0], [0, 0.28, 0], [0, 0, 0.16]]}, {"site": "W", "mean": 1.86, "tensor": [[2.3, 0, 0], [0, 2.3, 0], [0, 0, 1.0]]}, {"site": "Se", "mean": -0.51, "tensor": [[-0.59, -0.52, -0.88], [-0.52, -0.59, -0.88], [-0.57, -0.57, -0.33]]}]}, "ground_state": {"method": "r²SCAN+rVV10", "program": "dft", "energy_above_hull_meV_per_atom": 14, "magnetic_order": "none"}, "notes_on_the_results": {"notes": ["Where the gap without exact exchange is narrow or closed, as it is here, HSE06's electronic permittivity can be far off.", "The remaining notes are on the crystal's structure and ground state.", "Another structure of this formula, one from the Materials Project in space group I-42m, lies 8 meV per atom below the crystal."]}, "run_times": {"this_property": ["HSE06 single point (7 atoms, 36 k-points): 8 s on 16 vCPUs (AMD EPYC).", "HSE06 DFPT permittivity and Born charges with their ground state (7 atoms, 36 k-points, further k-points of its own for the field's response): 56 s on 16 vCPUs (AMD EPYC).", "Together these used 17 vCPU-minutes."]}}